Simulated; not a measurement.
{"formula": "AgMn(SeO4)2", "space_group": "C2/m", "property": "lattice thermal conductivity", "of": {"temperature_K": 300}, "method": {"name": "harmonic phonons by finite displacements in r²SCAN", "program": "Our DFT code for the forces and phonopy 4.13 for the interpolation, with our own scripts for the force constants and sums", "known_error": "In our tests of r²SCAN, 11 of 136 crystals with a measured structure had an imaginary mode, and in 7 crystals whose lowest mode was at 20i to 73i cm⁻¹, VASP's lay within 9 cm⁻¹ of it."}, "notes": ["Its magnetic state has less symmetry than its space group, as has any distortion that comes with it, which can split modes, and where it makes two kinds of one named point, the softer is listed.", "Wavevectors q are in the reciprocal axes of the conventional cell.", "The remaining notes are on the crystal's structure and ground state.", "r²SCAN can choose the wrong magnetic order, or give one to a crystal that really has none."], "caution": "Some of these results are doubtful; see the notes after them.", "values": {"conductivity_W_per_m_K": null}, "structure": {"cell": {"a": 7.993, "b": 5.551, "c": 7.284, "beta": 93.92}, "sites": [["Ag", "2a", 0, 0, 0], ["Mn", "2c", 0, 0, 0.5], ["Se", "4i", 0.3682, 0, 0.7259], ["O", "4i", 0.2342, 0, 0.5383], ["O", "4i", 0.2853, 0, 0.9217], ["O", "8j", 0.0136, 0.2566, 0.2935]], "relaxed_in": "r²SCAN", "starting_structure": "a calculated one, made by putting other elements into a structure from the Materials Project or the Crystallography Open Database and relaxing it with the learned potential PET-OMat"}, "ground_state": {"method": "r²SCAN", "program": "our DFT code", "energy_above_hull_meV_per_atom": 67, "magnetic_order": "antiferromagnetic"}, "notes_on_the_results": {"notes": ["No conductivity was calculated, since the Boltzmann equation needs every phonon to be real.", "There are imaginary modes at 4 of the 8 wavevectors that were calculated. The lowest calculated mode is 93i cm⁻¹ at q = (0, 0, 1/2). It has 69% of its kinetic energy on O and 30% on Se, and moves the atoms mostly along b. O moves furthest. So the crystal would distort at 0 K, unless zero-point motion prevents it. Heat can make such a structure stable, which harmonic phonons can't show.", "The remaining notes are on the crystal's structure and ground state.", "Without a U, the gap in r²SCAN of a compound with moments on an open d shell can be several times too narrow."]}, "run_times": {"this_property": ["Our DFT code, r²SCAN single point, 178 runs (spin-polarised): from 55 s (24 atoms, 192 k-points) to 3.7 min (48 atoms, 96 k-points) on 16 vCPUs, summing to 5.8 h.", "Our DFT code, PBEsol+U single point, 4 runs (24 atoms, spin-polarised): from 12 s (40 k-points) to 38 s (192 k-points) on 16 vCPUs (AMD EPYC), summing to 95 s.", "Our DFT code, PBEsol+U single point, 2 runs (24 atoms, 24 k-points, spin-polarised, light settings): 12 to 23 s each on 4 vCPUs (AMD EPYC).", "Our DFT code, PBEsol+U search for the lowest filling of the orbitals, 2 runs (24 atoms, 12 k-points, spin-polarised, light settings): 10 to 12 s each on 4 vCPUs (AMD EPYC).", "Our DFT code, PBEsol+U relaxation (24 atoms, 72 k-points, spin-polarised, 12 steps): 69 s on 16 vCPUs (AMD EPYC).", "Our DFT code, PBEsol+U single point with band energies, 3 runs (24 atoms, 140 k-points, spin-polarised): from 30 s (bands at 15 k-points) to 61 s (bands at 234 k-points) on 16 vCPUs (AMD EPYC), summing to 2.2 min.", "phonopy, phonon spectrum and thermal properties from given force constants (12 atoms): 2 s on 4 vCPUs (AMD EPYC).", "phonopy, phonon density of states from given force constants (12 atoms): 2 s on 4 vCPUs (AMD EPYC).", "Together these used 94 vCPU-hours."]}}